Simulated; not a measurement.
{"step": "Al(hfac)Cl* → AlCl* + hfac*", "abbreviations": {"hfac": "hexafluoroacetylacetonate, C5HO2F6"}, "face": "η₂-CuAl(001)", "about": "Part of a network of reactions for the thermal atomic layer deposition of CuAl on itself. The slab was cut from the crystal at rev-vdW-DF2's lattice (a = 12.064, b = 4.085, c = 6.914 Å), and is 11.3 Å thick, with its lowest 70% of atoms held and Al and Cu outermost. That cell is monoclinic, with β = 124.9°. In rev-vdW-DF2 it had the lowest surface energy of 43 endings of 6 low-index faces that aren't polar, each in its smallest cell, at chemical potentials midway between those of the film's equilibria with its two neighbouring solids. In rev-vdW-DF2's tests of this slab with Cl, CO and an adatom, a finer k-mesh than the energies' moved an energy of adsorption by up to 0.02 eV (1.6%), a wider cell (where the site was the same) by 0.01 eV (1.1%), and more held layers by 0.05 eV (3.6%), where the percentages are of those energies' mean size. The film is taken to be this form of the crystal, though it may grow in another, or be amorphous.", "method": "Plane-wave PAW DFT in our DFT code. rev-vdW-DF2 made the structures and vibrations, from starts that learned potentials proposed, and r²SCAN+rVV10, optB88-vdW and RPBE are single points on those structures. optB88-vdW is close kin to rev-vdW-DF2, so their agreement shows little, and RPBE has no dispersion, so it binds large fragments too weakly. A star marks what is adsorbed. Each fragment is alone in its cell on a clean face, where a film that grows is crowded and rough. Energies are electronic, with no zero-point energy unless they say so. The slab is Al72Cu66, with its lowest 96 atoms held, in a cell of 1.48 nm² by 30 Å, with a dipole correction. Its k-mesh is 2×2 shifted for structures and 3×3 shifted for energies, which are extrapolated from a Gaussian smearing of 0.2 eV. Each energy had a search for lower electronic states. rev-vdW-DF2's also tested for a magnet, and the other methods have spin only where it found one. Wavenumbers are with the slab held still, so by the reduced mass the stretch of a bond to one of its atoms is too low, by up to about half where that atom is much the lighter. Reactants and products are each at their lowest found, and apart, from runs that aren't among those timed here. Atoms count as bonded within 1.22 times the sum of their covalent radii plus 0.1 Å, and hollows of different stacking aren't told apart.", "search": "The learned potential PET-MAD began 32 scans, and refined the lowest, which it also tried at 24 other places. Another learned potential climbed from 32 copies of the lowest tops. DFT tried 3 of the lowest paths, and a lower one may exist. Moves between sites and conformers are taken to be faster than the step. One calculator jumped between all these structures, which is the likely cause of any warning on its trajectory's energy.", "known_errors": ["Against 15 barriers of small molecules on Ru, Rh, Ir and NiAl, derived from measurements (three are those of functionals that match molecular beams, one of them RPBE), the mean absolute error was 0.41 eV (46% of the mean size) in rev-vdW-DF2, 0.50 (55%) in r²SCAN+rVV10, 0.35 (39%) in optB88-vdW and 0.16 (18%) in RPBE. On average rev-vdW-DF2 put the 7 from the gas 0.56 eV (77%) too low, the 5 splittings on the surface 0.29 eV (31%) too low and the 3 recombinations 0.28 eV (22%) too high. In rev-vdW-DF2, 29 differences between them of over 0.2 eV (0.87 on average) were 58% off, and 86% had the right sign. So rev-vdW-DF2 missed our pass mark (0.2 eV and 25%, with differences under 50% off and 85% right in sign). RPBE met it. Trends between faces are barely tested. No measured case had a halogen, a precursor or a large ligand, or was on Mo or a silicide.", "In all 26 whole reactions that were checked against tabulated enthalpies (of metal halides, carbonyls and RuO₄), all four methods put the way from the gaseous precursor to the film too far uphill, by a mean 1.6 to 1.9 eV a molecule (47% to 57% of the mean size). Their spread doesn't show this error, and how it's shared among the steps is unknown.", "A random 162 steps were searched again on PET-MAD alone, about three times as hard and from another seed. In rev-vdW-DF2 its top was over 0.1 eV lower (about 14% of a typical barrier) in 24, and that much higher in 11. Only 10 of the lower ones were converged saddles that lead to the products, and those were at most 0.5 eV lower.", "As a test of the program alone, VASP made r²SCAN+rVV10 single points on the same structures for 1099 steps of smaller fragments without spin. Its barriers differed from our DFT code's by a mean 0.004 eV (0.6% of their mean size), and by at most 0.03."], "outcome": "The top is a saddle that was converged on DFT's forces, with a negative curvature along its mode. DFT relaxations from its two sides gave the structures before and after it. Those could stop at 0.05 eV/Å, so either may be a shelf and no true minimum.", "top_above_the_reactants_eV": {"rev-vdW-DF2": 1.72, "r²SCAN+rVV10": 2.05, "optB88-vdW": 1.68, "RPBE": 1.43, "range": "0.62 eV, 36% of their mean size (0.37 eV without RPBE)"}, "reaction_energy_eV": {"rev-vdW-DF2": 1.02, "r²SCAN+rVV10": 1.39, "optB88-vdW": 0.98, "RPBE": 0.9, "range": "0.49 eV, 46% of their mean size (0.41 eV without RPBE)", "signs": "agree"}, "rates": {"about": "By transition-state theory, at kT/h over the highest in free energy of the top and the two sides, with no tunnelling, diffusion or count of equivalent paths. Where two fragments meet, a constant is per site, and is to be multiplied by both coverages. The adsorbate's atoms vibrate harmonically on a rigid slab, with imaginary modes and those under 50 cm⁻¹ raised to that, which understates the entropy of what is loosely bound.", "°C": [200, 300, 400], "forward": {"rev-vdW-DF2_zero_point_change_to_the_top_eV": -0.05, "rev-vdW-DF2_prefactor_over_the_top_at_300_°C_per_s": "2.4e+13", "log10_rate_constant_per_s": {"rev-vdW-DF2": [-4.5, -1.4, 0.9], "r²SCAN+rVV10": [-8.0, -4.2, -1.6], "optB88-vdW": [-4.1, -1.0, 1.2], "RPBE": [-1.4, 1.2, 3.1], "range": [6.6, 5.4, 4.7], "range_without_RPBE": [3.9, 3.2, 2.8]}}, "backward": {"rev-vdW-DF2_zero_point_change_to_the_top_eV": -0.01, "rev-vdW-DF2_prefactor_over_the_top_at_300_°C_per_s": "9.6e+12", "log10_rate_constant_per_s": {"rev-vdW-DF2": [5.6, 6.9, 7.8], "r²SCAN+rVV10": [6.0, 7.2, 8.1], "optB88-vdW": [5.5, 6.8, 7.8], "RPBE": [7.4, 8.4, 9.1], "range": [1.9, 1.6, 1.3], "range_without_RPBE": [0.5, 0.4, 0.3]}}}, "in_rev-vdW-DF2": {"apart": {"Al(hfac)Cl*": "Al to 2 Al and 1 Cu; O to 1 Al (×2); C to 1 Al", "AlCl*": "Al to 3 Al and 2 Cu; Cl to 1 Al", "hfac*": "O to 1 Al (×2); C to 1 Al"}, "along_the_path": {"before": {"eV_against_the_top_on_the_structures_mesh": -1.53, "parting_Al1–O8_Å": 1.9, "bonded": "Al to 1 Al and 1 Cu; O to 1 Al (×2); C to 1 Al"}, "top": {"eV_against_the_top_on_the_structures_mesh": 0.0, "parting_Al1–O8_Å": 4.03, "bonded": "Al to 2 Al and 1 Cu; O to 1 Al (×2); C to 1 Al"}, "after": {"eV_against_the_top_on_the_structures_mesh": -0.05, "parting_Al1–O8_Å": 4.63, "bonded": "Al to 2 Al and 2 Cu; O to 1 Al (×2); C to 1 Al"}}, "at_the_top": {"bonds_to_the_slab_Å": {"Al1–Cu(s)": [2.39], "Al1–Al(s)": [2.57, 2.82], "O3–Al(s)": [1.75], "C4–Al(s)": [2.13], "O8–Al(s)": [1.77]}, "own_bonds_Å": {"Al1–Cl2": 2.11, "O3–C4": 1.4, "C4–C5": 1.49, "C5–C7": 1.36, "C7–O8": 1.35, "C7–C9": 1.52, "C9–F10": 1.35, "C9–F11": 1.35, "C9–F12": 1.38, "C4–C13": 1.53, "C13–F14": 1.36, "C13–F15": 1.35, "C13–F16": 1.4}, "bader_charge_e": -2.16, "bader_charges_e": {"Al1": 1.05, "Cl2": -0.8, "O3": -1.31, "C4": 0.09, "C5": -0.04, "C7": 0.6, "O8": -1.34, "C9": 1.7, "F10": -0.62, "F11": -0.63, "F12": -0.65, "C13": 1.66, "F14": -0.64, "F15": -0.62, "F16": -0.67}, "work_function_eV": {"clean": 4.1, "with_it": 5.23}, "d_band_centre_of_the_bonded_atoms_when_clean_eV": -3.42, "largest_move_of_a_slab_atom_Å": 0.44, "wavenumbers_cm-1": "26 28 35 37 41 60 63 68 78 98 129 147 158 162 208 226 260 293 298 338 357 377 471 483 499 508 539 549 601 614 659 681 716 777 829 877 926 992 1010 1058 1093 1116 1145 1172 1239 1332 1594 3100", "structure_Å": "Al1 0.00 0.00 2.05; Cl2 -0.45 -0.49 4.05; O3 0.64 4.20 1.76; C4 1.50 5.27 2.04; C5 2.75 4.86 2.75; H6 3.19 5.60 3.42; C7 3.38 3.67 2.68; O8 3.08 2.59 1.93; C9 4.58 3.41 3.59; F10 4.36 2.34 4.39; F11 4.91 4.46 4.37; F12 5.71 3.10 2.85; C13 0.74 6.27 2.91; F14 1.51 7.35 3.23; F15 0.27 5.76 4.06; F16 -0.39 6.79 2.26; Al(s) 1.60 -0.38 0.08; Cu(s) -0.64 1.11 0.03; Al(s) -1.38 -1.34 -0.01; Al(s) 0.18 3.53 0.21; Al(s) 2.20 6.23 0.27; Al(s) 3.54 2.49 0.22"}}, "notes": ["Whatever has over nine atoms other than H is in a wider cell than the rest. Each energy is taken against its own cell's clean slab."], "doubts": ["Some of these results are doubtful; see the notes after them."], "notes_on_the_results": {"doubts": ["On a rigid slab the saddle has no imaginary mode, so its lowest one is left out of the rates."]}, "run_times": ["a search for a fragment's poses with the learned potential PET-MAD (154 atoms): 3,319 s on 16 vCPUs (Intel Xeon).", "a search for a step's saddles with the learned potential PET-MAD (154 atoms): 3,016 s on 16 vCPUs (AMD EPYC).", "rev-vdW-DF2 search for a saddle and its ends in our DFT code, with the learned potential PET-MAD choosing the steps, 2 runs (154 atoms): 1,098 to 2,564 s each on 16 vCPUs (AMD EPYC, Intel Xeon).", "rev-vdW-DF2 relaxation of a slab in our DFT code (138 atoms): 83 s on 16 vCPUs (AMD EPYC).", "rev-vdW-DF2 single point on a slab in our DFT code, with a search for lower electronic states, 3 runs (138 to 154 atoms): 58 to 1,775 s each on 16 vCPUs (AMD EPYC, Intel Xeon).", "r²SCAN+rVV10 single point on a slab in our DFT code, with a search for lower electronic states, 2 runs (138 to 154 atoms): 311 to 358 s each on 16 vCPUs (AMD EPYC).", "optB88-vdW single point on a slab in our DFT code, with a search for lower electronic states, 2 runs (138 to 154 atoms): 130 to 238 s each on 16 vCPUs (AMD EPYC, Intel Xeon).", "RPBE single point on a slab in our DFT code, with a search for lower electronic states, 2 runs (138 to 154 atoms): 166 to 375 s each on 16 vCPUs (Intel Xeon).", "searches for saddles and their ends with a learned potential, and not DFT (154 atoms): 31 s on one shared H100.", "rev-vdW-DF2 force constants of an adsorbate by finite differences in our DFT code, 3 runs (154 atoms): 1,267 to 3,537 s each on 16 vCPUs (AMD EPYC, Intel Xeon)."]}